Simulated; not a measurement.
{"material": "In₀.₁₈₇₅Al₀.₈₁₂₅N/Al₀.₂₅Ga₀.₇₅N on GaN(10−10)", "family": "junctions of wurtzite nitrides and oxides", "design": {"substrate": "GaN", "face": "10-10", "first": "In0.1875Al0.8125N", "second": "Al0.25Ga0.75N"}, "junction": "In₀.₁₈₇₅Al₀.₈₁₂₅N/Al₀.₂₅Ga₀.₇₅N on GaN(10−10)", "substrate": "GaN", "face": "10-10", "method": "VASP 6.6.1, with our DFT code for larger cells. Each layer is strained to the substrate's lattice and relaxed in r²SCAN+rVV10. Its band edges are HSE06's, plus the shift that spin–orbit coupling gives the valence edge in r²SCAN. A superlattice of the two, relaxed in r²SCAN, lines them up. An alloy's conduction edge is the centre of its lowest unfolded valley. For the first layer, our DFT code then relaxed the small cell and several random ones of 256 atoms in r²SCAN+rVV10, under the same strain, and calculated their levels in HSE06. The random cells' mean edges take the place of the small cell's. They are lined up with that cell by the mean potential at their atoms. The two programs' energies are matched at the small cell's highest filled and lowest empty levels, and our DFT code's unfolded weights are scaled to match VASP's in the small cell. The superlattice, the spin–orbit shift and the structures that are shown are the small cell's.", "check_against_measurements": {"summary": "Against ten measured wurtzite junctions, all with GaN or ZnO as one side, changes in the barrier for holes were worse than predicting none. That comes from ScAlN on GaN, which missed a second-hand value (Jin et al., 2020, as quoted by Lonergan et al., 2026) by 0.79 eV. Our DFT code gives the same barrier within 0.01, and the cause is unchecked. Scandium was left out of these rules after that was seen. The other nine missed by 0.07 on average, where their measured barriers average only 0.11 and none is over 0.25, so they miss the bar too. Of four barriers for electrons, two came out at about half the measured value, and one at over twice it. Larger barriers are unchecked, and the gaps weren't scored.", "properties": {"barrier for electrons": {"bar": "missed, with only four measured junctions against the six needed, which were 0.18 eV off on barriers that average 0.33", "least_change_taken_as_resolved": "0.35 eV"}, "barrier for holes": {"bar": "missed, with an error in a change of 0.25 eV, or 0.09 without one junction with scandium, where predicting no change has 0.17 and the bar is half of that", "least_change_taken_as_resolved": "0.35 eV"}}, "failed": {"barrier for holes, counting one junction with scandium, which was then left out of the family": "an error in a change of 0.25 eV, against a bar of 0.09 and 0.17 for predicting no change"}}, "limits": "The atoms are at rest and the interfaces abrupt. Each layer is taken as coherent and uniform, whether or not it could be grown so. This method's gaps are mostly too small, by up to about 0.3 eV in cubic III–V compounds, 0.5 in cubic II–VI ones and 0.9 in ZnO, so it can close a narrow gap that is really open. In the first layer, the small cell lines indium up in a chain, which tends to lift and split its top valence levels. That is why the edges are from larger cells. The splitting and the structures that are shown, the superlattice's too, have the chain, and aren't the random alloy's. The random cells' standard errors are only from the scatter between them, and their edges aren't known to have converged with their size. In the first layer, the highest level of some random cells is a tail state with little of Γ's weight, and their band itself lies lower. The alloy of the second layer has only its small cell. An alloy's small cell can split its top valence bands without any strain, which lifts its valence edge. The small cell also mixes the valleys, so the conduction edge can lie 0.3 eV or more above the cell's lowest level, and is then uncertain by about 0.1. The check against measurements was made without the larger cells, so it doesn't test that step.", "definition": "A barrier is the step in energy that a carrier meets in passing from the first layer into the second, as the mean of the superlattice's two interfaces. For electrons it is the second layer's conduction edge less the first's, and for holes the first layer's valence edge less the second's.", "barriers_eV": {"HSE06": {"electrons": 0.039, "holes": -0.22}, "HSE06 with spin–orbit coupling": {"electrons": 0.039, "holes": -0.222}}, "alignment_as_calculated": "of type II, with electrons in the first layer and holes in the second, whose edges lie 3.58 eV apart, though its smaller barrier is near enough to zero for the method's error to change the type", "first_layer": {"material": "In0.1875Al0.8125N", "cell": "one special quasirandom structure of 32 atoms, and 12 random cells of 256 for its edges", "unstrained_a_by_Vegards_law_A": 3.184, "mean_strain_in_plane_percent": 0.66, "strain_along_growth_axis_percent": -0.38, "mean_tensile_stress_in_plane_GPa": 2.2, "mean_bond_lengths_A": {"Al–N": 1.912, "In–N": 2.106}, "band_gap_eV": {"HSE06": 3.8, "HSE06 with spin–orbit coupling": 3.803}, "standard_errors_of_the_random_cells_mean_eV": {"valence_edge": 0.019, "conduction_edge": 0.006, "gap": 0.023}, "small_cells_HSE06_valleys_above_its_own_conduction_edge_eV": {"Γ": [0.0], "U": [1.66, 1.72, 1.66], "K": [2.1], "M": [2.5, 2.56, 2.5]}, "small_cells_r2SCAN_splitting_of_top_two_valence_bands_by_strain_and_its_low_symmetry_eV": 0.304, "small_cells_own_highest_level_above_the_valence_edge_eV": 0.227, "structure_before_relaxing": {"cell_A": [[10.362, 0.0, 0.0], [0.0, 6.364, 0.0], [0.0, -3.182, 5.493]], "symbols": ["In", "N", "Al", "N", "Al", "N", "Al", "N", "In", "N", "Al", "N", "Al", "N", "In", "N", "Al", "N", "Al", "N", "Al", "N", "Al", "N", "Al", "N", "Al", "N", "Al", "N", "Al", "N"], "positions_A": [[1.295, 0.0, 1.831], [3.238, 0.0, 1.831], [3.886, 1.591, 0.916], [0.648, 1.591, 0.916], [1.295, -1.591, 4.578], [3.238, -1.591, 4.578], [3.886, 0.0, 3.662], [0.648, 0.0, 3.662], [1.295, 3.182, 1.831], [3.238, 3.182, 1.831], [3.886, 4.773, 0.916], [0.648, 4.773, 0.916], [1.295, 1.591, 4.578], [3.238, 1.591, 4.578], [3.886, 3.182, 3.662], [0.648, 3.182, 3.662], [6.476, 0.0, 1.831], [8.419, 0.0, 1.831], [9.067, 1.591, 0.916], [5.829, 1.591, 0.916], [6.476, -1.591, 4.578], [8.419, -1.591, 4.578], [9.067, 0.0, 3.662], [5.829, 0.0, 3.662], [6.476, 3.182, 1.831], [8.419, 3.182, 1.831], [9.067, 4.773, 0.916], [5.829, 4.773, 0.916], [6.476, 1.591, 4.578], [8.419, 1.591, 4.578], [9.067, 3.182, 3.662], [5.829, 3.182, 3.662]]}, "structure_after_relaxing": {"cell_A": [[10.362, 0.0, 0.0], [0.0, 6.364, 0.0], [0.0, -3.182, 5.494]], "symbols": ["In", "N", "Al", "N", "Al", "N", "Al", "N", "In", "N", "Al", "N", "Al", "N", "In", "N", "Al", "N", "Al", "N", "Al", "N", "Al", "N", "Al", "N", "Al", "N", "Al", "N", "Al", "N"], "positions_A": [[1.328, -0.0, 1.825], [3.49, -0.0, 1.828], [3.978, 1.603, 0.889], [0.466, 1.575, 0.777], [1.21, -1.573, 4.594], [3.155, -1.462, 4.664], [3.906, 0.0, 3.705], [0.558, 0.0, 3.787], [1.275, 3.182, 1.809], [3.412, 3.182, 1.688], [3.978, 4.761, 0.889], [0.467, 4.789, 0.777], [1.21, 1.573, 4.594], [3.155, 1.462, 4.664], [3.928, 3.182, 3.711], [0.587, 3.182, 3.804], [6.457, 0.0, 1.836], [8.383, -0.0, 1.844], [8.971, 1.584, 0.902], [5.898, 1.594, 0.894], [6.527, -1.576, 4.572], [8.409, -1.579, 4.567], [9.015, 0.0, 3.674], [5.844, 0.0, 3.684], [6.52, 3.182, 1.812], [8.43, 3.182, 1.83], [8.971, 4.78, 0.902], [5.898, 4.77, 0.894], [6.527, 1.576, 4.572], [8.409, 1.579, 4.567], [9.007, 3.182, 3.682], [6.061, 3.182, 3.664]]}}, "second_layer": {"material": "Al0.25Ga0.75N", "cell": "one special quasirandom structure of 32 atoms", "unstrained_a_by_Vegards_law_A": 3.162, "mean_strain_in_plane_percent": 0.83, "strain_along_growth_axis_percent": -0.52, "mean_tensile_stress_in_plane_GPa": 3.3, "mean_bond_lengths_A": {"Al–N": 1.901, "Ga–N": 1.952}, "band_gap_eV": {"HSE06": 3.619, "HSE06 with spin–orbit coupling": 3.62}, "HSE06_valleys_above_conduction_edge_eV": {"Γ": [0.0], "U": [1.88, 1.83, 1.87], "K": [2.56], "M": [2.9, 2.68, 2.88]}, "r2SCAN_splitting_of_top_two_valence_bands_by_strain_and_the_cells_low_symmetry_eV": 0.078, "structure_before_relaxing": {"cell_A": [[10.362, 0.0, 0.0], [0.0, 6.364, 0.0], [0.0, -3.182, 5.45]], "symbols": ["Al", "N", "Ga", "N", "Ga", "N", "Al", "N", "Ga", "N", "Ga", "N", "Ga", "N", "Ga", "N", "Ga", "N", "Ga", "N", "Ga", "N", "Ga", "N", "Al", "N", "Ga", "N", "Al", "N", "Ga", "N"], "positions_A": [[1.295, 0.0, 1.817], [3.238, 0.0, 1.817], [3.886, 1.591, 0.908], [0.648, 1.591, 0.908], [1.295, -1.591, 4.541], [3.238, -1.591, 4.541], [3.886, 0.0, 3.633], [0.648, 0.0, 3.633], [1.295, 3.182, 1.817], [3.238, 3.182, 1.817], [3.886, 4.773, 0.908], [0.648, 4.773, 0.908], [1.295, 1.591, 4.541], [3.238, 1.591, 4.541], [3.886, 3.182, 3.633], [0.648, 3.182, 3.633], [6.476, 0.0, 1.817], [8.419, 0.0, 1.817], [9.067, 1.591, 0.908], [5.829, 1.591, 0.908], [6.476, -1.591, 4.541], [8.419, -1.591, 4.541], [9.067, 0.0, 3.633], [5.829, 0.0, 3.633], [6.476, 3.182, 1.817], [8.419, 3.182, 1.817], [9.067, 4.773, 0.908], [5.829, 4.773, 0.908], [6.476, 1.591, 4.541], [8.419, 1.591, 4.541], [9.067, 3.182, 3.633], [5.829, 3.182, 3.633]]}, "structure_after_relaxing": {"cell_A": [[10.362, 0.0, 0.0], [0.0, 6.364, 0.0], [0.0, -3.182, 5.448]], "symbols": ["Al", "N", "Ga", "N", "Ga", "N", "Al", "N", "Ga", "N", "Ga", "N", "Ga", "N", "Ga", "N", "Ga", "N", "Ga", "N", "Ga", "N", "Ga", "N", "Al", "N", "Ga", "N", "Al", "N", "Ga", "N"], "positions_A": [[1.299, -0.002, 1.817], [3.214, -0.004, 1.849], [3.884, 1.586, 0.914], [0.673, 1.555, 0.934], [1.302, -1.59, 4.536], [3.271, -1.56, 4.512], [3.881, 0.002, 3.628], [0.667, 0.002, 3.599], [1.292, 3.184, 1.814], [3.243, 3.184, 1.812], [3.894, 4.776, 0.911], [0.664, 4.809, 0.931], [1.304, 1.589, 4.538], [3.265, 1.558, 4.515], [3.906, 3.179, 3.634], [0.641, 3.179, 3.64], [6.465, 0.0, 1.82], [8.416, 0.0, 1.811], [9.066, 1.593, 0.913], [5.843, 1.625, 0.935], [6.463, -1.582, 4.536], [8.422, -1.586, 4.534], [9.067, 0.007, 3.634], [5.787, 0.037, 3.655], [6.47, 3.184, 1.815], [8.374, 3.182, 1.806], [9.056, 4.771, 0.906], [5.864, 4.74, 0.897], [6.456, 1.585, 4.538], [8.363, 1.585, 4.534], [9.044, 3.175, 3.633], [5.874, 3.148, 3.619]]}}, "superlattice_before_relaxing": {"cell_A": [[10.362, 0.0, 0.0], [0.0, 6.364, 0.0], [0.0, 0.0, 21.884]], "symbols": ["In", "N", "Al", "N", "Al", "N", "Al", "N", "In", "N", "Al", "N", "Al", "N", "In", "N", "Al", "N", "Al", "N", "Al", "N", "Al", "N", "Al", "N", "Al", "N", "Al", "N", "Al", "N", "In", "N", "Al", "N", "Al", "N", "Al", "N", "In", "N", "Al", "N", "Al", "N", "In", "N", "Al", "N", "Al", "N", "Al", "N", "Al", "N", "Al", "N", "Al", "N", "Al", "N", "Al", "N", "Al", "N", "Ga", "N", "Ga", "N", "Al", "N", "Ga", "N", "Ga", "N", "Ga", "N", "Ga", "N", "Ga", "N", "Ga", "N", "Ga", "N", "Ga", "N", "Al", "N", "Ga", "N", "Al", "N", "Ga", "N", "Al", "N", "Ga", "N", "Ga", "N", "Al", "N", "Ga", "N", "Ga", "N", "Ga", "N", "Ga", "N", "Ga", "N", "Ga", "N", "Ga", "N", "Ga", "N", "Al", "N", "Ga", "N", "Al", "N", "Ga", "N"], "positions_A": [[1.328, 6.364, 1.825], [3.49, 0.0, 1.828], [3.978, 1.603, 0.889], [0.466, 1.575, 0.777], [1.21, 4.791, 4.594], [3.155, 4.902, 4.664], [3.906, 0.0, 3.705], [0.558, 0.0, 3.787], [1.275, 3.182, 1.809], [3.412, 3.182, 1.688], [3.978, 4.761, 0.889], [0.467, 4.789, 0.777], [1.21, 1.573, 4.594], [3.155, 1.462, 4.664], [3.928, 3.182, 3.711], [0.587, 3.182, 3.804], [6.457, 0.0, 1.836], [8.383, 0.0, 1.844], [8.971, 1.584, 0.902], [5.898, 1.594, 0.894], [6.527, 4.788, 4.572], [8.409, 4.785, 4.567], [9.015, 0.0, 3.674], [5.844, 0.0, 3.684], [6.52, 3.182, 1.812], [8.43, 3.182, 1.83], [8.971, 4.78, 0.902], [5.898, 4.77, 0.894], [6.527, 1.576, 4.572], [8.409, 1.579, 4.567], [9.007, 3.182, 3.682], [6.061, 3.182, 3.664], [1.328, 3.182, 7.319], [3.49, 3.182, 7.321], [3.978, 4.785, 6.382], [0.466, 4.757, 6.271], [1.21, 1.609, 10.088], [3.155, 1.72, 10.158], [3.906, 3.182, 9.199], [0.558, 3.182, 9.281], [1.275, 6.364, 7.303], [3.412, 0.0, 7.181], [3.978, 1.579, 6.382], [0.467, 1.607, 6.271], [1.21, 4.755, 10.088], [3.155, 4.644, 10.158], [3.928, 0.0, 9.204], [0.587, 0.0, 9.297], [6.457, 3.182, 7.33], [8.383, 3.182, 7.338], [8.971, 4.766, 6.396], [5.898, 4.776, 6.388], [6.527, 1.606, 10.066], [8.409, 1.603, 10.06], [9.015, 3.182, 9.167], [5.844, 3.182, 9.177], [6.52, 0.0, 7.306], [8.43, 0.0, 7.324], [8.971, 1.598, 6.396], [5.898, 1.588, 6.388], [6.527, 4.758, 10.066], [8.409, 4.761, 10.06], [9.007, 0.0, 9.176], [6.061, 0.0, 9.158], [1.299, 6.362, 12.805], [3.214, 6.36, 12.837], [3.884, 1.586, 11.902], [0.673, 1.555, 11.921], [1.302, 4.774, 15.524], [3.271, 4.804, 15.5], [3.881, 0.002, 14.615], [0.667, 0.002, 14.587], [1.292, 3.184, 12.801], [3.243, 3.184, 12.8], [3.894, 4.776, 11.899], [0.664, 4.809, 11.919], [1.304, 1.589, 15.526], [3.265, 1.558, 15.503], [3.906, 3.179, 14.621], [0.641, 3.179, 14.628], [6.465, 0.0, 12.808], [8.416, 0.0, 12.799], [9.066, 1.593, 11.901], [5.843, 1.625, 11.923], [6.463, 4.782, 15.523], [8.422, 4.778, 15.521], [9.067, 0.007, 14.622], [5.787, 0.037, 14.642], [6.47, 3.184, 12.802], [8.374, 3.182, 12.794], [9.056, 4.771, 11.893], [5.864, 4.74, 11.884], [6.456, 1.585, 15.525], [8.363, 1.585, 15.522], [9.044, 3.175, 14.62], [5.874, 3.148, 14.606], [1.299, 3.18, 18.253], [3.214, 3.178, 18.285], [3.884, 4.768, 17.35], [0.673, 4.737, 17.369], [1.302, 1.592, 20.972], [3.271, 1.622, 20.948], [3.881, 3.184, 20.063], [0.667, 3.184, 20.035], [1.292, 0.002, 18.25], [3.243, 0.002, 18.248], [3.894, 1.594, 17.347], [0.664, 1.627, 17.367], [1.304, 4.771, 20.974], [3.265, 4.74, 20.951], [3.906, 6.361, 20.07], [0.641, 6.361, 20.076], [6.465, 3.182, 18.256], [8.416, 3.182, 18.247], [9.066, 4.775, 17.349], [5.843, 4.807, 17.371], [6.463, 1.6, 20.972], [8.422, 1.596, 20.97], [9.067, 3.189, 20.07], [5.787, 3.219, 20.091], [6.47, 0.002, 18.251], [8.374, 6.364, 18.242], [9.056, 1.589, 17.342], [5.864, 1.558, 17.332], [6.456, 4.767, 20.974], [8.363, 4.767, 20.97], [9.044, 6.357, 20.068], [5.874, 6.33, 20.054]]}, "superlattice_after_relaxing": {"cell_A": [[10.362, 0.0, 0.0], [0.0, 6.364, 0.0], [0.0, 0.0, 21.884]], "symbols": ["In", "N", "Al", "N", "Al", "N", "Al", "N", "In", "N", "Al", "N", "Al", "N", "In", "N", "Al", "N", "Al", "N", "Al", "N", "Al", "N", "Al", "N", "Al", "N", "Al", "N", "Al", "N", "In", "N", "Al", "N", "Al", "N", "Al", "N", "In", "N", "Al", "N", "Al", "N", "In", "N", "Al", "N", "Al", "N", "Al", "N", "Al", "N", "Al", "N", "Al", "N", "Al", "N", "Al", "N", "Al", "N", "Ga", "N", "Ga", "N", "Al", "N", "Ga", "N", "Ga", "N", "Ga", "N", "Ga", "N", "Ga", "N", "Ga", "N", "Ga", "N", "Ga", "N", "Al", "N", "Ga", "N", "Al", "N", "Ga", "N", "Al", "N", "Ga", "N", "Ga", "N", "Al", "N", "Ga", "N", "Ga", "N", "Ga", "N", "Ga", "N", "Ga", "N", "Ga", "N", "Ga", "N", "Ga", "N", "Al", "N", "Ga", "N", "Al", "N", "Ga", "N"], "positions_A": [[1.325, 6.359, 1.819], [3.483, -0.003, 1.84], [3.991, 1.578, 0.889], [0.473, 1.571, 0.75], [1.223, 4.79, 4.61], [3.164, 4.895, 4.656], [3.91, -0.001, 3.709], [0.567, -0.001, 3.796], [1.266, 3.185, 1.794], [3.401, 3.184, 1.635], [3.998, 4.784, 0.883], [0.46, 4.791, 0.743], [1.223, 1.573, 4.609], [3.165, 1.468, 4.655], [3.922, 3.182, 3.674], [0.598, 3.182, 3.808], [6.472, -0.005, 1.875], [8.397, -0.001, 1.873], [8.978, 1.58, 0.932], [5.89, 1.591, 0.989], [6.531, 4.787, 4.587], [8.417, 4.783, 4.578], [9.025, -0.001, 3.692], [5.849, -0.003, 3.707], [6.534, 3.186, 1.844], [8.446, 3.182, 1.854], [8.964, 4.783, 0.921], [5.907, 4.773, 0.938], [6.53, 1.577, 4.582], [8.417, 1.58, 4.576], [9.018, 3.183, 3.698], [6.06, 3.185, 3.685], [1.326, 3.182, 7.371], [3.487, 3.182, 7.305], [3.978, 4.784, 6.376], [0.482, 4.757, 6.297], [1.224, 1.611, 10.153], [3.136, 1.736, 10.092], [3.92, 3.183, 9.168], [0.543, 3.182, 9.354], [1.277, 6.364, 7.35], [3.412, 0.0, 7.176], [3.978, 1.58, 6.375], [0.482, 1.607, 6.296], [1.225, 4.754, 10.153], [3.137, 4.629, 10.094], [3.937, 0.0, 9.205], [0.577, 0.0, 9.366], [6.465, 3.183, 7.319], [8.392, 3.182, 7.327], [8.983, 4.767, 6.398], [5.9, 4.777, 6.394], [6.522, 1.612, 10.044], [8.414, 1.603, 10.009], [9.015, 3.183, 9.148], [5.852, 3.183, 9.154], [6.524, 0.0, 7.302], [8.437, 0.0, 7.316], [8.982, 1.597, 6.397], [5.9, 1.588, 6.392], [6.521, 4.754, 10.049], [8.414, 4.761, 10.011], [9.008, 0.0, 9.16], [6.066, 0.0, 9.15], [1.291, 6.365, 12.812], [3.215, 6.365, 12.826], [3.871, 1.612, 11.9], [0.667, 1.555, 11.937], [1.297, 4.774, 15.511], [3.271, 4.809, 15.505], [3.88, 0.003, 14.611], [0.662, 0.002, 14.585], [1.285, 3.182, 12.813], [3.241, 3.182, 12.836], [3.871, 4.753, 11.903], [0.667, 4.81, 11.938], [1.299, 1.59, 15.513], [3.265, 1.555, 15.509], [3.908, 3.179, 14.641], [0.63, 3.18, 14.626], [6.451, 0.006, 12.769], [8.406, 0.001, 12.771], [9.06, 1.595, 11.867], [5.851, 1.63, 11.829], [6.46, 4.781, 15.511], [8.417, 4.779, 15.515], [9.06, 0.007, 14.605], [5.785, 0.039, 14.617], [6.458, 3.178, 12.769], [8.364, 3.182, 12.769], [9.059, 4.769, 11.869], [5.853, 4.737, 11.839], [6.454, 1.584, 15.516], [8.359, 1.584, 15.516], [9.032, 3.175, 14.606], [5.875, 3.144, 14.584], [1.296, 3.18, 18.218], [3.214, 3.179, 18.298], [3.885, 4.77, 17.357], [0.668, 4.736, 17.345], [1.293, 1.591, 20.908], [3.289, 1.609, 21.003], [3.869, 3.184, 20.091], [0.668, 3.183, 19.979], [1.288, 0.002, 18.209], [3.241, 0.002, 18.253], [3.894, 1.593, 17.355], [0.659, 1.628, 17.343], [1.293, 4.772, 20.907], [3.282, 4.753, 21.005], [3.899, 6.361, 20.076], [0.641, 6.362, 20.016], [6.461, 3.182, 18.267], [8.412, 3.182, 18.265], [9.06, 4.774, 17.353], [5.844, 4.806, 17.367], [6.464, 1.594, 20.988], [8.406, 1.594, 21.019], [9.064, 3.187, 20.1], [5.778, 3.218, 20.112], [6.468, 0.002, 18.254], [8.371, 6.364, 18.254], [9.05, 1.59, 17.345], [5.864, 1.558, 17.329], [6.459, 4.771, 20.987], [8.349, 4.768, 21.015], [9.038, 6.358, 20.092], [5.868, 6.328, 20.059]]}, "run_times": ["r²SCAN+rVV10 relaxation of the 32-atom cell in our DFT code (32 atoms): 14 s on 16 vCPUs (Intel Xeon).", "HSE06 levels of the 32-atom cell in our DFT code (32 atoms): 29 s on 16 vCPUs (Intel Xeon).", "r²SCAN+rVV10 relaxation of a random cell of 256 atoms in our DFT code, 12 runs (256 atoms): 93 to 431 s each on 32 vCPUs (AMD EPYC, Intel Xeon).", "HSE06 levels of a random cell of 256 atoms in our DFT code, 6 runs (256 atoms): 80 to 295 s each on 32 vCPUs (AMD EPYC, Intel Xeon).", "HSE06 levels of a random cell of 256 atoms in our DFT code, 6 runs (256 atoms): 13 to 19 s each on one H100."]}